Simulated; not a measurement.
{"formula": "NbNi9Sb2", "space_group": "P4/mmm", "property": "Mössbauer parameters", "of": {"nucleus": "121Sb"}, "method": {"name": "r²SCAN", "program": "dft", "known_error": "In our tests its isomer shifts missed 16 measured ones by 0.5 mm/s on average, and its quadrupole couplings missed 83 measured ones of various elements, three of them Sb's, by 10% in the median."}, "notes": ["The parameters are for atoms at rest. Velocities are for the γ ray of 37.13 keV. The coupling is eQVzz, for the ground level's tabulated quadrupole moment Q of −543 mb (Stone, IAEA, INDC(NDS)-0833, 2021).", "The hyperfine field rests on the calculated magnetic order, leaves out its orbital and dipolar parts, and isn't given as a value. At Sb in Pd₂MnSb it was 15% too large (Phys. Rev. C 13, OSTI 7362589).", "The isomer shift is against InSb, from the density at the nucleus by a straight line that is fitted to the measured shifts of 16 sites. In our tests that line put InSb itself at +0.47 mm/s, and not at zero. How well it ranks similar crystals hasn't been tested.", "Spin–orbit coupling is left out, which can move the gradients at and beside Sb. In our tests it moved some heavy elements' by next to nothing, and Bi's in Bi₂Se₃ by over half.", "The gradients are those of the magnetic state, whose order, uneven filling of the orbitals or slight distortion can give a site a gradient or an asymmetry that the structure's symmetry forbids."], "caution": "The crystal's structure or ground state is in some doubt; see the notes after the results.", "structure": {"cell": {"a": 3.673, "c": 11.067}, "sites": [["Nb", "1a", 0, 0, 0], ["Ni", "1c", 0.5, 0.5, 0], ["Ni", "2e", 0, 0.5, 0.5], ["Ni", "2h", 0.5, 0.5, 0.3295], ["Ni", "4i", 0, 0.5, 0.1596], ["Sb", "2g", 0, 0, 0.3328]], "relaxed_in": "r²SCAN", "starting_structure": "a calculated one from the Alexandria database"}, "values": {"sites": {"Sb": {"isomer_shift_mm_per_s": 3.21, "quadrupole_coupling_mm_per_s": -1.11, "Vzz_1e21_V_per_m2": 2.54, "asymmetry": 0, "Vzz_axis": "along c", "contact_hyperfine_field_T": null}}}, "ground_state": {"method": "r²SCAN", "program": "dft", "energy_above_hull_meV_per_atom": 35, "magnetic_order": "antiferromagnetic", "kind_of_order_is_decided_in_this_method": false}, "notes_on_the_results": {"notes": ["At Sb the calculation gives a contact hyperfine field of size 7.2 T.", "By Löwdin's projections, Sb's valence shell holds 1.60 s and 3.70 p electrons, of which the p orbital along the axis of Vzz holds 1.23 electrons, and the two across it 1.23 each on average. These counts move charge from anions to cations, so they compare only between sites with like neighbours, and to about 0.03 electron. In our tests an imbalance of under 0.2 electron followed the gradient poorly. In a few test crystals an s electron was worth about −19 mm/s of shift, and a p electron +1.", "The remaining notes are on the crystal's structure and ground state.", "The magnetic order is undecided, since the lowest states are too close to rank with confidence. DFT often gives a metal weak moments that the real one lacks, so this one's may not be real."]}, "run_times": {"this_property": ["r²SCAN single point with electric field gradients, 2 runs (24 atoms, spin-polarised): 2.4 min (392 k-points) and 2.8 min (576 k-points) on 16 vCPUs (AMD EPYC).", "r²SCAN single point (24 atoms, 392 k-points, spin-polarised): 2.5 min on 16 vCPUs (AMD EPYC).", "Together these used 2.1 vCPU-hours."]}}